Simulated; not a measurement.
{"formula": "Ca5Sb3", "space_group": "P6_3/mcm", "property": "Mössbauer parameters", "of": {"nucleus": "121Sb"}, "method": {"name": "r²SCAN+rVV10", "program": "dft", "known_error": "In our tests its isomer shifts missed 16 measured ones by 0.5 mm/s on average, and its quadrupole couplings missed 83 measured ones of various elements, three of them Sb's, by 10% in the median."}, "notes": ["The parameters are for atoms at rest. Velocities are for the γ ray of 37.13 keV. The coupling is eQVzz, for the ground level's tabulated quadrupole moment Q of −543 mb (Stone, IAEA, INDC(NDS)-0833, 2021).", "The hyperfine field rests on the calculated magnetic order, leaves out its orbital and dipolar parts, and isn't given as a value. At Sb in Pd₂MnSb it was 15% too large (Phys. Rev. C 13, OSTI 7362589).", "The isomer shift is against InSb, from the density at the nucleus by a straight line that is fitted to the measured shifts of 16 sites. In our tests that line put InSb itself at +0.47 mm/s, and not at zero. How well it ranks similar crystals hasn't been tested.", "Spin–orbit coupling is left out, which can move the gradients at and beside Sb. In our tests it moved some heavy elements' by next to nothing, and Bi's in Bi₂Se₃ by over half.", "The gradients are those of the magnetic state, whose order, uneven filling of the orbitals or slight distortion can give a site a gradient or an asymmetry that the structure's symmetry forbids.", "Where the asymmetry is near 1, the signs and Vzz's axis say little.", "The remaining notes are on the crystal's structure and ground state.", "A real form can lie above another if it is made at high pressure or temperature. DFT can also misrank two forms, as r²SCAN puts rutile above anatase, and hcp Co above bcc.", "r²SCAN+rVV10 can give a metal moments that are too large, or that the real one lacks, and can choose the wrong order."], "caution": "The crystal's structure or ground state is in some doubt; see the notes after the results.", "structure": {"cell": {"a": 9.012, "c": 6.939}, "sites": [["Ca", "4d", "1/3", "2/3", 0], ["Ca", "6g", 0.2519, 0, 0.25], ["Sb", "6g", 0.6114, 0, 0.25]], "relaxed_in": "r²SCAN+rVV10", "starting_structure": "a measured one from the Crystallography Open Database"}, "values": {"sites": {"Sb": {"isomer_shift_mm_per_s": 1.41, "quadrupole_coupling_mm_per_s": 2.0, "Vzz_1e21_V_per_m2": 4.55, "asymmetry": 0.99, "contact_hyperfine_field_T": null}}}, "ground_state": {"method": "r²SCAN+rVV10", "program": "dft", "energy_above_hull_meV_per_atom": 9, "magnetic_order": "ferromagnetic", "kind_of_order_is_decided_in_this_method": false}, "notes_on_the_results": {"notes": ["At Sb the asymmetry is so near 1 that the quadrupole coupling and Vzz have no sign.", "At Sb the calculation gives a contact hyperfine field of +4.2 T, counted as positive along the crystal's net spin moment.", "By Löwdin's projections, Sb's valence shell holds 1.57 s and 4.23 p electrons, of which the p orbital along the axis of Vzz holds 1.39 electrons, and the two across it 1.42 each on average. These counts move charge from anions to cations, so they compare only between sites with like neighbours, and to about 0.03 electron. In our tests an imbalance of under 0.2 electron followed the gradient poorly. In a few test crystals an s electron was worth about −19 mm/s of shift, and a p electron +1.", "The remaining notes are on the crystal's structure and ground state.", "The crystal lies 9 meV per atom above another structure of this formula, one from the Materials Project in space group Pnma.", "The magnetic order is undecided, since a rougher run with opposed spins, which are slight within the atomic spheres, ended near or below parallel spins and wasn't followed up.", "The ground state's bands, in r²SCAN+rVV10, touch or overlap only slightly, and that functional can close a real gap."]}, "run_times": {"this_property": ["r²SCAN+rVV10 single point with electric field gradients, 2 runs (16 atoms, spin-polarised): 43 s (252 k-points) and 56 s (441 k-points) on 16 vCPUs (AMD EPYC).", "r²SCAN+rVV10 single point (16 atoms, 252 k-points, spin-polarised): 55 s on 16 vCPUs (AMD EPYC).", "Together these used 41 vCPU-minutes."]}}